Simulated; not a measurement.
{"formula": "PbZnVO4(OH)", "space_group": "Pnma", "property": "large polarons", "method": {"name": "r²SCAN, by Fröhlich's model and Feynman's solution of it, from the band masses, the Born charges and the vibrations at Γ", "program": "dft", "known_error": "In our tests on six simple semiconductors and halides, the electrons' coupling lay within 20% of the value that follows from measurements in five (listed by Devreese, arXiv:cond-mat/0004497) and was half of it in CuCl (whose measured phonon we took from memory), and holes, edges of d or f bands and compounds of Pb, Bi or Po weren't tested."}, "notes": ["Spin–orbit coupling is left out. Where an edge is made of the levels of Pb, other than s levels, it can change that carrier's mass severalfold, and the other values change with the mass.", "Masses are in electron masses, at the polar phonons' energy from each band edge, and α is the Fröhlich coupling. The model leaves out short-range forces, which can trap a carrier whatever its α.", "The remaining notes are on the crystal's structure and ground state.", "In our tests on thirteen oxides of pentavalent V, the gap in r²SCAN was from 13% narrower than the measured one to 30% wider, and more often wider."], "caution": "Some of these results are doubtful; see the notes after them.", "values": {"electron_frohlich_coupling": null, "electron_polaron_binding_meV": null, "electron_polaron_mass_m_e": null, "hole_frohlich_coupling": null, "hole_polaron_binding_meV": null, "hole_polaron_mass_m_e": null, "mean_longitudinal_polar_phonon_meV": null}, "structure": {"cell": {"a": 7.584, "b": 6.064, "c": 9.406}, "sites": [["Pb", "4c", 0.1295, 0.25, 0.3257], ["Zn", "4a", 0, 0, 0], ["V", "4c", 0.1344, 0.25, 0.6895], ["O", "4c", 0.1457, 0.25, 0.0681], ["O", "4c", 0.3127, 0.25, 0.5733], ["O", "4c", 0.4562, 0.25, 0.9146], ["O", "8d", 0.1261, 0.0114, 0.7925], ["H", "4c", 0.2584, 0.25, 0.0169]], "relaxed_in": "r²SCAN", "starting_structure": "a calculated one from the Materials Project"}, "ground_state": {"method": "r²SCAN", "program": "dft", "energy_above_hull_meV_per_atom": 0, "magnetic_order": "none"}, "notes_on_the_results": {"notes": ["A vibration at Γ is imaginary, at 32i cm⁻¹, so the crystal would distort. That vibration's kinetic energy is 50% Pb and 37% O.", "ε∞ is 4.59. What follows is for the undistorted crystal, and leaves out any vibration that stays imaginary with the long wave's own field. By the others, 1/ε∞ − 1/ε₀, as a mean over directions, is 0.168. The longitudinal polar modes that screen most lie between 21 and 112 meV. One mean stands for them only roughly. Of all this, only ε∞ counts as a value.", "Electrons, at Γ: the conductivity mass is 6.0, and α uses ⟨√m⟩² = 7.3. Summed over the polar modes, α is 8.50, and with a mean phonon of 44 meV the length √(ħ/2mω) is 3.4 Å. The polaron is bound by 469 meV, and its mass is 610. With the band's anisotropy, the coupling is taken to add to the polaron's mass as α = 9.81 would in a round band. By direction and band, the masses run from about 3.2 to 21 or more, so one mass stands for them only roughly. The polaron's binding and mass are unsure, since so strongly coupled a carrier may well trap itself and hop, which a large polaron's model doesn't describe. None of these numbers for the electrons counts as a value, since the crystal would distort.", "Holes, at Γ: the conductivity mass is 2.2, and α uses ⟨√m⟩² = 2.3. Summed over the polar modes, α is 4.72, and with a mean phonon of 44 meV the length √(ħ/2mω) is 6.2 Å. The polaron is bound by 225 meV, and its mass is 8.4. None of these numbers for the holes counts as a value, since the crystal would distort."]}, "run_times": {"this_property": ["r²SCAN DFPT Γ-point phonons, permittivity and Born charges with their ground state (36 atoms, 24 k-points, further k-points of its own for the field's response): 99 s on 16 vCPUs (AMD EPYC).", "r²SCAN single point with band energies (36 atoms, 24 k-points, bands at 56 k-points): 18 s on 16 vCPUs (AMD EPYC).", "Together these used 31 vCPU-minutes."]}}